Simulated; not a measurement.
{"formula": "Sc5Co2As", "space_group": "I4/mcm", "property": "magnetic ground state among collinear orders", "method": {"name": "r²SCAN", "program": "dft", "known_error": "On metals of V to Ni other than oxides and halides in our tests, it told rightly whether a magnet has a net moment or is an antiferromagnet in 82 of 96, made strong magnets' net moments 14% too large on average, and gave moments to 13 of 22 that have no magnetic order. Its competing phases and elements may have used any of our builds. Put on one zero, their energies agreed within 0.13 meV per atom in nine of ten, but about one magnetic run in fifty ended in another state."}, "notes": ["The moments are spins alone, and a site's is that within a sphere whose radius is about 0.4 of its atom's shortest bond.", "A label such as Sc1 counts that element's sites, in the structure's order.", "r²SCAN puts the magnetic metals Cr, Fe and Co too low in energy beside many of their compounds, so one that has been made can seem unstable, most of all where that element is among its competing phases.", "Plain r²SCAN's moments in the antiferromagnetic metals that we tested were about right where the measured ones are large, but 1 to 2 μB too high where those are about 2 μB or less. Plain r²SCAN also gives moments, small or large, to many metals that have no magnetic order."], "caution": "Some of these results are doubtful; see the notes after them.", "structure": {"cell": {"a": 6.683, "c": 13.447}, "sites": [["Sc", "4c", 0, 0, 0], ["Sc", "16l", 0.1679, 0.6679, 0.1429], ["Co", "8h", 0.3808, 0.8808, 0], ["As", "4a", 0, 0, 0.25]], "relaxed_in": "r²SCAN", "starting_structure": "a calculated one from the Alexandria database"}, "values": {"magnetic_order": "antiferromagnetic", "kind_of_order_is_decided_in_this_method": true, "net_moment_μB_per_formula_unit": 0.0, "site_moments_μB": {"Sc1": [0.25, -0.25], "Sc2": [0.06, -0.06], "Co": [1.03, -1.03]}, "list_of_orders": [{"order": "the ground state's order (spins opposed in none of the Co–Co pairs at 2.22 Å, none at 3.75 Å and all at 7.02 Å)", "energy_meV_per_magnetic_atom": -2.7}, {"order": "spins opposed in none of the Co–Co pairs at 2.22 Å, half at 3.75 Å and all at 7.02 Å", "energy_meV_per_magnetic_atom": -0.5}, {"order": "parallel spins", "energy_meV_per_magnetic_atom": 0}, {"order": "spins opposed in none of the Co–Co pairs at 2.22 Å, half at 3.75 Å and none at 7.02 Å", "energy_meV_per_magnetic_atom": 6.1}, {"order": "spins opposed in all of the Co–Co pairs at 2.22 Å, half at 3.75 Å and half at 7.02 Å (0.2 μB on Co)", "energy_meV_per_magnetic_atom": 46}]}, "ground_state": {"method": "r²SCAN", "program": "dft", "energy_above_hull_meV_per_atom": 64}, "notes_on_the_results": {"notes": ["By their coarse meshes of k-points, the list's energies can be several meV off.", "Spins are parallel out to 6.68 Å, and opposed in all of the Co–Co pairs at 6.91 Å and in all at 7.16 Å. The spins form alternating (001) layers, 6.7 Å apart.", "This is the lowest state found from 11 collinear starts. The list's distances and energies, per Co, are from rougher runs with fewer k-points, on the structure relaxed from parallel spins. With the two compared states relaxed and with the full k-points, this state lies 4.7 meV per Co below the state whose large Co spins are parallel. The list leaves out further states, from +23 up."]}}